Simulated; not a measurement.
{"material": "amorphous Ca₀.₉B₀.₁O₁.₀₅ on GaN", "family": "amorphous insulators on GaN and silicon carbide", "design": {"channel": "GaN", "host": "Ca", "guest": "B", "share": 0.1, "nitrogen": 0}, "what": "one cell of amorphous Ca₀.₉B₀.₁O₁.₀₅", "formula": "Ca50B6O59", "method": "Quenched from the melt with the learned potential PET-MAD, which also gave the vibrations, and relaxed with its cell in r²SCAN (our DFT code). The gap with vibrations is from one snapshot, so its difference from the gap at rest is noisy. A gap is at Γ. It passes over one filled level for every 20 anions, and up to as many empty ones that are spread over fewer than ten atoms. Our DFT code is version 0.2.0, and VASP is version 6.6.1, in our patched build r10. PET-MAD gives forces in two ways, as the gradient of its energy and by a quicker direct prediction, which needn't agree with it. This cell was quenched with the gradient, and the glasses in the method's own check against measurements with the direct forces. The optical permittivity is from r²SCAN in VASP.", "check_against_measurements": {"summary": "Barriers for holes were compared with 18 photoemission values from three groups, mostly of simple oxides on GaN. A change of insulator within one group's values was 0.63 eV off, against 1.03 eV for predicting no change, but among the metal oxides alone it was hardly better than predicting no change. Barriers for electrons failed the same check (1.6 eV off, no better than no change), and oxynitrides, the interface's own dipole and the other properties are unchecked.", "properties": {"barrier for holes": {"bar": "missed, with an error in a change of 0.63 eV, where 0.5 was allowed and predicting no change gives 1.03", "least_change_taken_as_resolved": "0.65 eV"}}, "failed": {"barrier for electrons": "an error in a change of 1.63 eV, against a bar of 0.50 and 1.60 for predicting no change"}}, "known_limit": "Against 12 measured cases on GaN and SiC, ten of this method's conduction edges were within about 0.8 eV, as often high as low. MgO's was about 3 eV too low, and that of an oxide of Al and Ti 1.5 eV too high. So a change in the barrier for electrons between insulators was no better than predicting none.", "caveats": ["By our own rule, a cell is partly crystallised if its cations' strongest Bragg peak is over half a perfect crystal's. Glassy ones have 0.15 to 0.4 of it, and some lie between.", "The hybrid's gaps of these glasses can miss those of real films by about 2 eV either way. Silica's is 9.9 eV against a measured 8.9 (Afanas'ev and Stesmans, 2000), and MgO's barriers on GaN are 2.3 eV for holes and 0.1 for electrons, against a measured 1.2 and 2.8 (Supardan and colleagues, 2019)."], "quench_ps": 13.8, "partly_crystallised": false, "density_g_cm3": 2.831, "optical_permittivity_zz": 3.153, "gap_ev": {"r2scan": 3.367, "hse06": 4.345, "dielectric_dependent_pbe0": 5.654, "dielectric_dependent_pbe0_with_vibrations": 5.515}, "cations": {"B": {"anions_around": 3.0, "median_bond_angstrom": 1.38}, "Ca": {"anions_around": 5.3, "median_bond_angstrom": 2.35}}, "largest_force_left_ev_angstrom": 0.045, "structure_from_learned_potential": {"lattice_angstrom": [[12.126, 0.0, 0.0], [0.0, 12.126, 0.0], [0.0, 0.0, 12.126]], "sites_fractional": [["O", 0.2437, 0.8552, 0.4072], ["B", 0.3333, 0.0035, 0.6733], ["O", 0.4504, 0.2975, 0.0238], ["O", 0.0306, 0.0007, 0.0448], ["Ca", 0.6425, 0.9173, 0.9967], ["O", 0.3418, 0.1015, 0.613], ["Ca", 0.1404, 0.3707, 0.7712], ["Ca", 0.6296, 0.4148, 0.3718], ["Ca", 0.5189, 0.3946, 0.8417], ["Ca", 0.4137, 0.5688, 0.3642], ["O", 0.4284, 0.0545, 0.9338], ["Ca", 0.3319, 0.5996, 0.8365], ["O", 0.5126, 0.4736, 0.5054], ["Ca", 0.2073, 0.2227, 0.5559], ["O", 0.315, 0.6656, 0.2068], ["Ca", 0.6193, 0.1559, 0.2629], ["Ca", 0.402, 0.8886, 0.8583], ["Ca", 0.7963, 0.2397, 0.0299], ["O", 0.6843, 0.0927, 0.0899], ["Ca", 0.8886, 0.9765, 0.9211], ["O", 0.6856, 0.78, 0.3834], ["O", 0.1455, 0.1047, 0.1655], ["Ca", 0.013, 0.0321, 0.5804], ["Ca", 0.7841, 0.9257, 0.4778], ["O", 0.7079, 0.5851, 0.0642], ["Ca", 0.1754, 0.6657, 0.0584], ["Ca", 0.292, 0.3854, 0.973], ["O", 0.9975, 0.9489, 0.7703], ["Ca", 0.6434, 0.6291, 0.8836], ["O", 0.5685, 0.7985, 0.8712], ["Ca", 0.3629, 0.1836, 0.7978], ["Ca", 0.7977, 0.4217, 0.7882], ["O", 0.7575, 0.0439, 0.3365], ["O", 0.5368, 0.2246, 0.7569], ["O", 0.4777, 0.544, 0.9524], ["O", 0.0691, 0.1987, 0.6737], ["O", 0.9244, 0.2207, 0.1675], ["Ca", 0.8359, 0.364, 0.2468], ["Ca", 0.9524, 0.5564, 0.2628], ["O", 0.0573, 0.6925, 0.2126], ["Ca", 0.4191, 0.339, 0.2068], ["Ca", 0.6019, 0.3275, 0.6176], ["Ca", 0.8576, 0.0467, 0.1853], ["O", 0.0802, 0.7042, 0.7159], ["B", 0.2018, 0.3921, 0.2313], ["B", 0.4234, 0.0472, 0.253], ["Ca", 0.8259, 0.6631, 0.4735], ["O", 0.426, 0.159, 0.2354], ["O", 0.9064, 0.3058, 0.4075], ["Ca", 0.8003, 0.1425, 0.7486], ["O", 0.1708, 0.3989, 0.5875], ["B", 0.8077, 0.5408, 0.0269], ["O", 0.7733, 0.5413, 0.3392], ["O", 0.8308, 0.0564, 0.5915], ["Ca", 0.9659, 0.8125, 0.1094], ["Ca", 0.0114, 0.5927, 0.8585], ["O", 0.7196, 0.9954, 0.8415], ["O", 0.2277, 0.3234, 0.1444], ["O", 0.4047, 0.643, 0.6771], ["O", 0.2661, 0.6089, 0.4844], ["Ca", 0.3875, 0.8216, 0.2828], ["Ca", 0.964, 0.337, 0.5859], ["O", 0.1735, 0.5196, 0.9243], ["Ca", 0.1818, 0.5919, 0.3245], ["Ca", 0.0914, 0.102, 0.8223], ["O", 0.7852, 0.2961, 0.6419], ["O", 0.548, 0.7924, 0.1621], ["O", 0.2534, 0.9923, 0.7542], ["Ca", 0.2014, 0.0136, 0.3288], ["Ca", 0.3433, 0.4793, 0.5995], ["O", 0.4987, 0.7403, 0.4374], ["Ca", 0.5746, 0.6164, 0.6148], ["O", 0.9793, 0.4633, 0.7224], ["Ca", 0.0967, 0.5745, 0.5842], ["Ca", 0.0449, 0.2386, 0.3123], ["O", 0.4998, 0.9994, 0.3233], ["Ca", 0.5065, 0.0612, 0.5112], ["Ca", 0.9267, 0.8016, 0.6792], ["O", 0.2039, 0.2229, 0.9165], ["O", 0.6678, 0.3197, 0.2115], ["Ca", 0.5983, 0.4279, 0.0724], ["O", 0.9493, 0.8567, 0.5054], ["Ca", 0.6385, 0.8771, 0.7174], ["B", 0.0766, 0.0167, 0.1463], ["O", 0.5998, 0.2222, 0.4554], ["Ca", 0.66, 0.9084, 0.2412], ["O", 0.0947, 0.4246, 0.2523], ["Ca", 0.0649, 0.7995, 0.3784], ["O", 0.2981, 0.7559, 0.9383], ["O", 0.7982, 0.8872, 0.1001], ["O", 0.9217, 0.167, 0.9078], ["O", 0.0039, 0.6229, 0.4313], ["Ca", 0.0611, 0.2267, 0.0429], ["O", 0.6342, 0.4969, 0.7375], ["O", 0.0427, 0.9504, 0.2339], ["Ca", 0.7827, 0.1874, 0.4738], ["O", 0.4148, 0.9253, 0.6618], ["O", 0.6848, 0.3355, 0.9279], ["O", 0.2851, 0.4285, 0.3004], ["O", 0.3359, 0.3903, 0.7788], ["Ca", 0.3219, 0.1307, 0.066], ["O", 0.5278, 0.5024, 0.239], ["O", 0.1133, 0.1254, 0.439], ["B", 0.5919, 0.805, 0.4483], ["O", 0.8722, 0.479, 0.0968], ["O", 0.0376, 0.749, 0.9606], ["Ca", 0.3343, 0.7671, 0.5545], ["O", 0.3449, 0.9858, 0.2018], ["Ca", 0.1391, 0.8304, 0.8349], ["O", 0.7474, 0.7391, 0.6362], ["Ca", 0.4362, 0.687, 0.0634], ["O", 0.8313, 0.5603, 0.9172], ["Ca", 0.5761, 0.1655, 0.9385], ["Ca", 0.6537, 0.6449, 0.2325], ["O", 0.5982, 0.8941, 0.5186]]}, "structure_after_r2scan": {"lattice_angstrom": [[12.177, -0.246, 0.188], [-0.246, 12.15, 0.221], [0.188, 0.221, 11.958]], "sites_fractional": [["O", 0.242, 0.8541, 0.4022], ["B", 0.3176, 0.0096, 0.6677], ["O", 0.4444, 0.2955, 0.0276], ["O", 0.0439, 0.9939, 0.0365], ["Ca", 0.6412, 0.9093, 0.0063], ["O", 0.3333, 0.11, 0.6075], ["Ca", 0.1374, 0.3684, 0.7768], ["Ca", 0.6315, 0.4135, 0.3641], ["Ca", 0.5171, 0.3926, 0.8419], ["Ca", 0.415, 0.5674, 0.3587], ["O", 0.4251, 0.0541, 0.9225], ["Ca", 0.3345, 0.598, 0.8346], ["O", 0.5142, 0.4732, 0.5001], ["Ca", 0.1924, 0.2184, 0.558], ["O", 0.3205, 0.6633, 0.2043], ["Ca", 0.6211, 0.1592, 0.2703], ["Ca", 0.4101, 0.8884, 0.8469], ["Ca", 0.7851, 0.224, 0.0377], ["O", 0.6749, 0.0761, 0.1075], ["Ca", 0.8833, 0.9759, 0.9309], ["O", 0.6826, 0.7787, 0.3867], ["O", 0.1509, 0.1035, 0.1592], ["Ca", 0.9998, 0.0248, 0.5836], ["Ca", 0.7807, 0.916, 0.4813], ["O", 0.702, 0.593, 0.0544], ["Ca", 0.1807, 0.6612, 0.061], ["Ca", 0.2924, 0.3837, 0.9721], ["O", 0.9882, 0.9412, 0.7742], ["Ca", 0.6463, 0.6345, 0.8663], ["O", 0.5764, 0.8065, 0.866], ["Ca", 0.3567, 0.1851, 0.7931], ["Ca", 0.7959, 0.4242, 0.7872], ["O", 0.7587, 0.0438, 0.3452], ["O", 0.529, 0.2296, 0.7518], ["O", 0.4793, 0.5425, 0.9459], ["O", 0.0427, 0.1897, 0.675], ["O", 0.9243, 0.2185, 0.1677], ["Ca", 0.8511, 0.3685, 0.2366], ["Ca", 0.9521, 0.5648, 0.2703], ["O", 0.065, 0.6998, 0.2193], ["Ca", 0.4043, 0.3386, 0.2096], ["Ca", 0.6078, 0.3298, 0.6139], ["Ca", 0.8659, 0.0404, 0.1967], ["O", 0.0907, 0.7032, 0.7177], ["B", 0.1924, 0.4004, 0.2317], ["B", 0.4244, 0.0495, 0.2588], ["Ca", 0.8247, 0.6608, 0.4813], ["O", 0.4211, 0.1623, 0.2543], ["O", 0.9082, 0.3049, 0.4046], ["Ca", 0.8298, 0.1497, 0.7516], ["O", 0.168, 0.3934, 0.5903], ["B", 0.8062, 0.56, 0.0204], ["O", 0.7724, 0.5477, 0.342], ["O", 0.8115, 0.0404, 0.6054], ["Ca", 0.9737, 0.8102, 0.1081], ["Ca", 0.0157, 0.5863, 0.8684], ["O", 0.7177, 0.0186, 0.8562], ["O", 0.2146, 0.3282, 0.1483], ["O", 0.4085, 0.6417, 0.6716], ["O", 0.2679, 0.6061, 0.4851], ["Ca", 0.3865, 0.8219, 0.2765], ["Ca", 0.9653, 0.3455, 0.5813], ["O", 0.1741, 0.5136, 0.9271], ["Ca", 0.1823, 0.5957, 0.3289], ["Ca", 0.0886, 0.094, 0.8288], ["O", 0.7898, 0.2965, 0.6428], ["O", 0.5526, 0.7951, 0.1569], ["O", 0.2416, 0.9999, 0.7557], ["Ca", 0.2043, 0.0174, 0.3274], ["Ca", 0.345, 0.4754, 0.5988], ["O", 0.4914, 0.7418, 0.4298], ["Ca", 0.5742, 0.6186, 0.6067], ["O", 0.982, 0.4625, 0.7274], ["Ca", 0.1014, 0.5734, 0.5911], ["Ca", 0.0453, 0.2381, 0.3104], ["O", 0.4988, 0.9986, 0.3268], ["Ca", 0.4998, 0.0558, 0.5144], ["Ca", 0.9324, 0.7873, 0.6858], ["O", 0.2011, 0.2244, 0.9094], ["O", 0.6855, 0.319, 0.2014], ["Ca", 0.6019, 0.4238, 0.0692], ["O", 0.946, 0.8551, 0.5088], ["Ca", 0.6701, 0.8954, 0.7183], ["B", 0.0824, 0.0138, 0.1408], ["O", 0.6052, 0.2225, 0.4556], ["Ca", 0.6549, 0.9179, 0.2434], ["O", 0.0871, 0.4347, 0.2521], ["Ca", 0.0644, 0.8016, 0.381], ["O", 0.3059, 0.753, 0.9342], ["O", 0.8063, 0.8858, 0.1026], ["O", 0.9263, 0.1631, 0.9192], ["O", 0.0013, 0.6216, 0.4434], ["Ca", 0.063, 0.2258, 0.0413], ["O", 0.6367, 0.4959, 0.7294], ["O", 0.0413, 0.9499, 0.2335], ["Ca", 0.7818, 0.1821, 0.4808], ["O", 0.3907, 0.9288, 0.6492], ["O", 0.6874, 0.3267, 0.9258], ["O", 0.2758, 0.4326, 0.3011], ["O", 0.3361, 0.3944, 0.7792], ["Ca", 0.3307, 0.1281, 0.062], ["O", 0.5288, 0.4959, 0.2336], ["O", 0.1064, 0.1201, 0.4377], ["B", 0.5862, 0.8035, 0.4485], ["O", 0.8771, 0.5166, 0.0958], ["O", 0.0468, 0.7397, 0.9648], ["Ca", 0.3336, 0.7658, 0.5516], ["O", 0.3515, 0.9892, 0.1991], ["Ca", 0.1436, 0.8303, 0.8348], ["O", 0.7506, 0.74, 0.6462], ["Ca", 0.445, 0.6836, 0.0576], ["O", 0.8281, 0.5706, 0.9059], ["Ca", 0.584, 0.1523, 0.9141], ["Ca", 0.6594, 0.6495, 0.2278], ["O", 0.5922, 0.8858, 0.5249]]}, "run_times": ["r²SCAN and HSE06 on the channel's crystal in our DFT code (4 atoms): 11 s on 16 vCPUs (Intel Xeon).", "melt and quench of the insulator on the channel with PET-MAD, 10 runs (298 atoms): 792 to 4,414 s each on 16 vCPUs (AMD EPYC, Intel Xeon).", "r²SCAN relaxation of the stack in our DFT code, 10 runs (388 atoms): 609 to 1,426 s each on 16 vCPUs (AMD EPYC, Intel Xeon).", "melt, quench and vibrations of the glass with PET-MAD, on its energy's gradient, 6 runs (115 atoms): 1,707 to 3,964 s each on 4 vCPUs (AMD EPYC, Intel Xeon).", "r²SCAN relaxation of the glass in our DFT code, 6 runs (115 atoms): 150 to 309 s each on 16 vCPUs (AMD EPYC).", "levels of the glass in our DFT code, once with HSE06 and twice with dielectric-dependent PBE0, 6 runs (115 atoms): 280 to 921 s each on 16 vCPUs (AMD EPYC, Intel Xeon)."]}